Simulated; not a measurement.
{"property": "adsorption energy", "adsorbate": "ZnEt2", "adsorbate_name": "diethylzinc", "adsorbate_formula": "C4H10Zn", "surface": "a free monolayer of WS₂", "series": ["Adsorption of ZnEt2 on layered materials, changing the material"], "definition": "The energy of the slab with one adsorbate, less those of the relaxed clean slab and the free adsorbate, so that a negative one means binding. It has no zero-point, thermal or spin–orbit term.", "method": "Plane-wave PAW DFT, with a dipole correction and Gaussian smearing of 0.01 eV, extrapolated to none. r²SCAN+rVV10 relaxed the slabs at a cutoff of 570 eV with a shifted 2×2 mesh. rev-vdW-DF2, RPBE-D3, HSE06-D3 and ωB97M-V are self-consistent single points on those structures, at 510 eV (570 for ωB97M-V). D3 is the dftd3 library's, with zero damping for RPBE and Becke–Johnson damping for HSE06. The free adsorbate is in a box, at Γ, relaxed from a conformer that the learned potential OrbMol chose. The DFT code's cutoffs are the middle of a smooth edge, and its single points have its search for lower electronic states. The slab's runs have no spin, and that with the adsorbate was tested for a magnetic state.", "slab": "The sheet has the bulk crystal's lattice, and one atom is held so that it can't drift. Its cell has 32 S and 16 W, and one adsorbate on one side, which is 0.72 per nm².", "search": "The learned potential PET-MAD with D3 and another learned potential proposed poses from 240 starts and 48 further moves. DFT took a few steps in 10 trials, and went on to relax 4. The search was for the whole molecule, and didn't look for its reactions, whose products may lie much lower. Starts were put in contact, so a barrier may lie between the gas and a structure here.", "known_errors": "Against 9 measured energies of hydrocarbons, N₂ and CO on graphite or graphene, r²SCAN+rVV10 passed our check. It missed them by 0.01 eV on average (3% of their mean), and changes between like cases by 0.02 eV (7%). The other methods' errors in the energies were 6% in rev-vdW-DF2 and 6% in RPBE-D3. None of those adsorbates had Zn, so this case counts as unchecked. In 76 adsorptions of molecules on silicon and, less often, its oxide and nitride, mostly weak ones, the mean differences from our values corrected to CCSD(T) were 8% (0.05 eV) for r²SCAN+rVV10, 10% for rev-vdW-DF2, 12% for ωB97M-V, 15% for RPBE-D3 and 17% for HSE06-D3. In 70 random cases, two searches that were at least as thorough as this one differed by over 0.05 eV in five (by up to 1.2 eV, or about 50%), and in a sixth only one of them found a minimum with the molecule whole. So a lower structure is missed in a few per cent or more. In 25 cases, 1.3 to 2 times the area moved the energy by 0.02 eV on average (1%), and 0.19 at most. In 27 cases on nine crystalline faces, a slab half as thick again moved it by 0.01 eV on average (1%) and 0.08 at most, but on rutile TiO₂(110) the thickness moved it by up to 0.3 eV (12%).", "adsorption_energy_eV": {"r²SCAN+rVV10": -0.5, "rev-vdW-DF2": -0.47, "RPBE-D3": -0.63, "HSE06-D3": -0.77, "ωB97M-V": -0.6}, "agreement": "The 5 functionals agree on the sign. They span 0.30 eV, or 60% of r²SCAN+rVV10's value.", "log10_of_the_desorption_rate_per_s": {"about": "Only an estimate, which takes the binding energy for the barrier. Its prefactor of 1e16 per second is assumed, and could be off by two or three powers of ten. Each 0.1 eV of error in the energy is about another, and r²SCAN+rVV10 mostly binds too strongly, so the true rate is probably higher, and may lie outside the range. A reaction may come first.", "150 °C": {"r²SCAN+rVV10": 10, "range_over_the_functionals": [7, 10]}, "300 °C": {"r²SCAN+rVV10": 12, "range_over_the_functionals": [9, 12]}}, "in_r²SCAN+rVV10": {"geometry": {"about": "A bond here is a distance within 0.4 Å of the sum of two covalent radii, or 0.3 Å with H.", "binding": "No atom of it is within bonding distance of the surface, and it has no ordinary hydrogen bond.", "pair_that_comes_nearest_to_a_bond_ang": {"adsorbate Zn to surface S": 3.59}, "height_of_its_lowest_Zn_over_the_outermost_S_ang": 3.22, "largest_move_in_the_slab_but_for_H_ang": {"S": 0.01}, "shortest_distance_to_its_periodic_images_ang": 6.13}, "parts_of_the_energy_eV": {"straining_the_slab": 0.0, "straining_the_adsorbate": 0.01, "between_its_periodic_images_without_the_slab": 0.0, "joining_the_two_in_those_shapes": -0.51}, "rVV10's_term_within_the_whole_eV": -0.37, "bader_charges_e": {"net_on_the_adsorbate's_atoms": 0.0}, "dipole_of_the_free_adsorbate_debye": 0.04, "shift_of_the_vacuum_level_on_adsorption_eV": -0.04, "structure": {"about": "In Å, from the slab's nearest atom, with z along the outward normal.", "cell_ang": [[12.682, 0.0, 0.0], [-6.341, 10.983, 0.0], [0.0, 0.0, 27.0]], "adsorbate": ["Zn -2.34 1.34 3.22", "C -1.48 4.12 3.39", "C -2.72 3.23 3.29", "H -1.73 5.18 3.37", "H -0.92 3.94 4.31", "H -0.78 3.95 2.56", "H -3.31 3.51 2.41", "H -3.38 3.42 4.15", "C -3.16 -1.47 3.38", "C -1.94 -0.56 3.30", "H -3.84 -1.32 2.53", "H -2.89 -2.53 3.38", "H -3.75 -1.29 4.28", "H -1.29 -0.73 4.17", "H -1.33 -0.82 2.43"], "nearest_atoms_of_the_slab": ["S 0.00 0.00 0.00", "S -4.76 2.74 0.00", "S -3.17 0.00 0.00", "S -1.59 2.74 0.00", "S -4.76 -2.75 0.00", "S 0.00 5.49 0.00", "S -1.59 -2.75 0.01", "S -3.17 5.49 0.01", "S 1.58 2.74 0.00", "S -6.34 0.00 0.00"]}}, "orbital_levels_from_the_vacuum_eV": {"about": "A thin slab's edges differ from a thick crystal's, and may be those of either face. An empty level within 1.2 eV of the vacuum is left out.", "r²SCAN+rVV10": {"clean_slab_over_the_whole_zone": {"highest_filled": -5.95, "lowest_empty": -3.98}, "free_adsorbate": {"highest_filled": -5.64}, "clean_slab_on_the_mesh": {"highest_filled": -6.01, "lowest_empty": -3.9}, "with_the_adsorbate_on_the_mesh": {"highest_filled": -5.66, "lowest_empty": -3.86, "shares_of_those_on_the_adsorbate": [0.99, 0.0]}}, "HSE06": {"clean_slab_over_the_whole_zone": {"highest_filled": -6.12, "lowest_empty": -3.79}, "free_adsorbate": {"highest_filled": -6.17}, "clean_slab_on_the_mesh": {"highest_filled": -6.19, "lowest_empty": -3.69}, "with_the_adsorbate_on_the_mesh": {"highest_filled": -6.14, "lowest_empty": -3.68, "shares_of_those_on_the_adsorbate": [0.98, 0.0]}}}, "runs_below": "They are those on the slab with its adsorbate, and any that ran out of memory. The references' had like inputs, and are left out with their warnings. The first steps were stopped after six on purpose, which the DFT code can call a failure.", "run_times": ["run in the DFT code that needed more memory: 34 s on 8 vCPUs (AMD EPYC).", "relaxations with a learned potential, and not DFT (63 atoms): 33 s on one shared H100.", "search for poses with the learned potential PET-MAD-S 1.6.0 and D3 (63 atoms): 500 s on 16 vCPUs (Intel Xeon).", "r²SCAN+rVV10 first steps from several poses in the DFT code, 3 runs (63 atoms): 367 to 772 s each on 8 vCPUs (AMD EPYC, Intel Xeon).", "r²SCAN+rVV10 relaxation, 3 runs (63 atoms): 46 to 112 s each on 8 vCPUs (AMD EPYC, Intel Xeon).", "r²SCAN+rVV10 single point, 2 runs (63 atoms): 242 to 294 s each on 8 vCPUs (AMD EPYC).", "rev-vdW-DF2 and RPBE single points (63 atoms): 66 s on 8 vCPUs (AMD EPYC).", "HSE06 single point (63 atoms): 21 s on one H200.", "ωB97M-V single point (63 atoms): 42 s on one H200."]}